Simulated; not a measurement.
{"formula": "BeS", "space_group": "F-43m", "property": "relaxed structure and ground state", "method": {"name": "PBEsol", "program": "VASP 6.6.1", "in_general": "The crystal is relaxed with density functional theory in VASP, a plane-wave PAW code, using PBEsol, a GGA functional, with spin. DFT starts from a learned potential's guess (PET-MAD or PET-OMat) where that lies near the starting structure, and from the starting structure too where the guess goes far. A few collinear magnetic orders are tried wherever a moment survives, and the relaxation keeps the starting symmetry unless such an order lowers it. All this is at 0 K, for perfectly ordered crystals, without zero-point energy, spin–orbit coupling, a Hubbard U or long-range dispersion forces. VASP gives the energies, forces and stresses, and our own optimiser moves the atoms and the cell, with the stress corrected for the finite cutoff."}, "values": {"volume_Å3_per_atom": 14.2, "density_g_per_cm3": 2.4, "formation_energy_eV_per_atom": -1.095, "band_gap_eV": 2.91, "least_direct_gap_eV": 5.52, "magnetic_order": "none"}, "structure": {"cell": {"a": 4.843}, "sites": [["Be", "4a", 0, 0, 0], ["S", "4c", 0.25, 0.25, 0.25]], "relaxed_in": "PBEsol", "starting_structure": "a measured one from the Crystallography Open Database", "before_relaxation": {"space_group": "F-43m", "cell": {"a": 4.85}, "sites": [["Be", "4a", 0, 0, 0], ["S", "4c", 0.25, 0.25, 0.25]]}}, "measured": ["Measured at an unlisted temperature: a = 4.850 Å (Wyckoff, Crystal Structures, volume 1, 1963; COD 9008836). That cell is probably in the old kX units, and so may be 0.2% too short. The relaxed volume is 0.4% smaller."], "notes_on_the_results": {"notes": ["Relaxed BeS: space group F-43m, 2 atoms in the primitive cell, 14.20 Å³ per atom, 2.40 g/cm³", "Neighbours: Be has 4 S at 2.10 Å [BeS₄ tetrahedron]. S has 4 Be at 2.10 Å. The shortest Be–Be distance is 3.42 Å.", "Formation energy: −1.095 eV per atom, from hcp Be (space group P6_3/mmc) and orthorhombic S₈ (space group Fddd).", "Magnetism: no moments survive from a start with parallel spins.", "Band gap (PBEsol): 2.91 eV, indirect, from Γ to X. The least direct gap is 5.52 eV, at a point near k = (0.11, 0.04, 0). Here k is in the reciprocal axes of the conventional cell."]}, "run_times": {"this_calculation": ["VASP, PBEsol single point, 2 runs (2 atoms): 5 s (6×6×6 k-mesh, spin-polarised, light settings) and 5 s (9×9×9 k-mesh) on 16 vCPUs (AMD EPYC).", "The learned potential PET-OMat, finite-difference Hessian to precondition DFT's relaxation (2 atoms): 7 s on 4 vCPUs (Intel Xeon).", "VASP, PBEsol relaxation (2 atoms, 6×6×6 k-mesh, 3 steps): 5 s on 16 vCPUs (Intel Xeon).", "VASP, PBEsol single point with band energies (2 atoms, 7×7×7 k-mesh, bands at 193 k-points): 10 s on 16 vCPUs (AMD EPYC).", "Together these used 7.1 vCPU-minutes."]}}